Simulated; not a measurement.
{"formula": "Nb2O5", "space_group": "C2/c", "property": "a dopant's or impurity's charge states, levels and formation energy", "of": {"defect": "interstitial Ti"}, "series": ["Guests between the atoms in Nb2O5 (C2/c)", "Ti between the atoms in different crystals"], "results": {"r²SCAN": {"method": {"name": "r²SCAN supercell at one k-point, searched from several starting structures in PBEsol, corrected for its size, and set against HSE06's band edges, with the energies of the states that are stable or nearly so from a larger supercell of 168 atoms", "program": "VASP 6.6.1 for the supercells and the alignment of the band edges, and our DFT code for the host's permittivities, gap in HSE06 and competing phases, with our own scripts for the search, the relaxations and the size correction", "known_error": "As it's run here, against 10 measured levels of interstitials (all in Si or Ge), this method was 0.08 eV off on average, or 7% of the gap (18% at worst), where guessing mid-gap is 27% off. Any that it didn't find in the gap (2) count as at its edge. That passed our mark. The tests of the method as it's run here weren't blind: the calculation, and our rules for which values count, were refined after results on those cases had been seen, though nothing was fitted to them. Formation energies were checked only for 8 interstitial 3d metals in Si, and were 0.43 eV (16%) from measured ones on average, and mostly too low.", "formation_energies": "They are VASP's, all lowered by 0.07 eV, which is our DFT code's difference from it on single points at a charge of +4, each with its own elements. That is because VASP's PAW files here are lighter."}, "values": {"host_band_gap_in_HSE06_eV": 4.06, "stable_charges": [4, 3, 2, 1], "further_charges_may_be_stable": true, "transition_levels": [{"charges": "+4/+3", "rests_on": "the carrier's orbital in the distorted cell without it, which avoids self-interaction", "above_valence_band_eV": 3.15, "below_conduction_band_eV": 0.91, "kind": "electron localised at the defect"}, {"charges": "+3/+2", "above_valence_band_eV": null, "below_conduction_band_eV": null}, {"charges": "+2/+1", "above_valence_band_eV": null, "below_conduction_band_eV": null}], "formation_energy_with_fermi_level_at_valence_band_top_eV": {"+4": -12.52, "+3": -9.37, "+2": null, "+1": null}, "formation_energy_with_fermi_level_in_mid_gap_eV": -4.4, "growth_for_these_energies": {"favours_the_defect": "most", "chemical_potentials_from_elements_at_0_K_eV": {"Ti": -3.62}, "in_equilibrium_with": ["solid Nb₁₂O₂₉ from the Materials Project", "solid Ti₁₅NbO₃₂ from the Materials Project"]}, "unpaired_electrons": {"+4": 0, "+3": 1, "+2": null}, "capture_of_a_carrier": {"charge_before": 3, "captures": "hole", "zero_phonon_line_eV": 3.15, "relaxation_energy_eV": 0.89, "mean_phonon_energy_meV": 72, "huang_rhys_factor": 12.3, "classical_barrier_to_nonradiative_capture_eV": 1.44, "emission_peak_if_radiative_eV": 2.26, "emission_width_at_300_K_eV": 0.63}}, "bader_charges": {"method": "Bader's partition of r²SCAN's density in our DFT code, on VASP's structures and spins, in units of e. They are usually much smaller than formal charges.", "by_the_cell's_charge": {"+4": {"guest": 2.32, "nearest_neighbours": [{"element": "O", "count": 6, "in_the_perfect_crystal": -1.12}]}, "+2": {"guest": 2.16, "nearest_neighbours": [{"element": "O", "count": 6, "mean_charge": -1.22, "in_the_perfect_crystal": -1.12}]}}}, "second_code": {"method": "Our DFT code repeated the stable states in r²SCAN as single points on VASP's structures and spins, with its own PAW files and its own energies of the elements. It then searched each for a lower electronic state, with the spin free and the atoms held. The structures, the band edges, any change in a larger supercell and any hydrogen-like estimate are taken from the first calculation, so those aren't checked. For a localised carrier only the closed shell at its structure was repeated, since its energy is taken from that.", "levels_above_valence_band": {"(+4/+3)": {"VASP_eV": 3.15, "dft_eV": 3.17, "difference_as_percent_of_the_gap": 0.4}}, "formation_energy_from_the_elements_in_mid_gap": {"VASP_eV": -7.95, "dft_eV": -8.02, "difference_as_percent": -0.8}, "search_by_charge": {"+4": "It found no state more than 0.05 eV lower.", "+2": "It found no state more than 0.05 eV lower."}}}, "HSE06": {"method": {"name": "HSE06 supercell at one k-point, with the atoms relaxed from where r²SCAN left them after a search in PBEsol, and also from where the other hybrid did, and corrected for its size, with r²SCAN's changes of energy in a larger supercell of 168 atoms", "program": "Our DFT code, after the semilocal runs in VASP 6.6.1, with our own scripts for the search, the relaxations and the size correction", "known_error": "As it's run here, against 9 measured levels of interstitials (all in Si or Ge), this method was 0.13 eV off on average, or 12% of the gap (28% at worst), where guessing mid-gap is 26% off. Any that it didn't find in the gap (2) count as at its edge. That missed our pass mark, since it lacked over a fifth of the levels. It gave no value for 1 more. The tests of the method as it's run here weren't blind: the calculation, and our rules for which values count, were refined after results on those cases had been seen, though nothing was fitted to them."}, "values": {"host_band_gap_eV": 4.08, "stable_charges": null, "transition_levels": [{"charges": "+4/+3", "above_valence_band_eV": 3.29, "below_conduction_band_eV": 0.8}, {"charges": "+3/+2", "above_valence_band_eV": 3.76, "below_conduction_band_eV": 0.32}, {"charges": "+2/+1", "above_valence_band_eV": null, "below_conduction_band_eV": null}, {"charges": "+1/0", "above_valence_band_eV": null, "below_conduction_band_eV": null}]}}, "DD-RSH-CAM": {"method": {"name": "DD-RSH-CAM supercell at one k-point, with the atoms relaxed from where r²SCAN left them after a search in PBEsol, and also from where the other hybrid did, and corrected for its size, with r²SCAN's changes of energy in a larger supercell of 168 atoms", "program": "Our DFT code, after the semilocal runs in VASP 6.6.1, with our own scripts for the search, the relaxations and the size correction", "known_error": "As it's run here, against 9 measured levels of interstitials (all in Si or Ge), this method was 0.23 eV off on average, or 20% of the gap (54% at worst), and mostly too high, where guessing mid-gap is 26% off. Any that it didn't find in the gap (2) count as at its edge. That missed our pass mark, since it lacked over a fifth of the levels. It gave no value for 1 more. The tests of the method as it's run here weren't blind: the calculation, and our rules for which values count, were refined after results on those cases had been seen, though nothing was fitted to them."}, "values": {"host_band_gap_eV": 4.82, "stable_charges": null, "transition_levels": [{"charges": "+4/+3", "above_valence_band_eV": 3.74, "below_conduction_band_eV": 1.08}, {"charges": "+3/+2", "above_valence_band_eV": 4.26, "below_conduction_band_eV": 0.56}, {"charges": "+2/+1", "above_valence_band_eV": null, "below_conduction_band_eV": null}, {"charges": "+1/0", "above_valence_band_eV": null, "below_conduction_band_eV": null}]}}}, "formation_energy_from_the_elements_in_mid_gap": {"about": "The guest comes from its element at 0 K, and any atom that it replaces returns to its own, so no compound limits their chemical potentials. The Fermi level is in the middle of HSE06's gap, and each method has its own lowest charge there. The elements have r²SCAN's structures and magnetic orders in each method, but for weak moments and moves worth under 0.05 eV, and any change that r²SCAN found in a larger supercell is added in each. Unless it's noted otherwise, the r²SCAN and rev-vdW-DF2 values are VASP's, shifted by our DFT code's difference from it on single points in r²SCAN. The HSE06 value comes from the same code and supercells as its levels, with no dispersion forces. The rev-vdW-DF2 value comes from single points in VASP on r²SCAN's structures and spins, at each charge within 0.5 eV of the lowest in r²SCAN. HSE06's and rev-vdW-DF2's formation energies haven't been checked against measurements. HSE06's value rests on elemental Ti, and a hybrid is poorly suited to a metal with partly filled d bands.", "r²SCAN": {"program": "VASP, shifted towards our DFT code", "charge": 4, "energy_eV": -8.02}, "HSE06": {"program": "our DFT code", "charge": 4, "energy_eV": -8.13, "by_charge_with_fermi_level_at_valence_band_top_eV": {"+4": -16.3, "+3": -13.01, "+2": -9.25}}, "rev-vdW-DF2": {"program": "VASP, shifted towards our DFT code", "charge": 4, "energy_eV": -7.37}, "agreement": {"on_the_sign": "they agree", "spread_eV": 0.76, "spread_as_percent_of_the_mean_size": 10}}, "explaining_quantities": {"about": "These are for the first supercell, and the charges that came out stable, except those whose energy is only an estimate. Each functional relaxes from the last one's structure, and stops once it's predicted to gain under 8 meV more (16 in r²SCAN, after its first step), so distances may be a few hundredths of an Å off its own minimum, or still the last one's. One k-point can split bonds that should be equal, by as much as 6% for a soft centre in a narrow gap, and so a splitting of that size doesn't show a real distortion. A guest's move off its site may be false too. Orbitals are Kohn–Sham ones at the supercell's one k-point, which misses the band edges, and count from that functional's own valence-band top with no correction for the cell's charge, so they aren't transition levels. The nearest atoms needn't all be bonded.", "host_band_edges_on_r²SCAN's_structure_with_the_mean_potentials_aligned": {"r²SCAN": {"valence_band_top_eV": 0.0, "conduction_band_bottom_eV": 3.01}, "HSE06": {"valence_band_top_eV": -0.7, "conduction_band_bottom_eV": 3.36}}, "host_static_permittivity_in_r²SCAN_principal_values": [17.1, 30.3, 58.0], "r²SCAN": {"moments_and_shares": "within VASP's atomic spheres", "by_charge": {"+4": {"nearest_atoms_Å": {"O": [1.83, 1.86, 1.92, 1.94, 2.06, 2.17]}, "largest_move_of_a_host_atom_Å": 0.3, "the_cell's_moment_μB": 0, "highest_filled_orbital": {"eV": -0.16, "percent_on_the_guest": 0}, "lowest_empty_orbital": {"eV": 3.08, "percent_on_the_guest": 7}}, "+3": {"nearest_atoms_Å": {"O": [1.87, 1.91, 1.96, 1.96, 2.01, 2.22]}, "largest_move_of_a_host_atom_Å": 0.27, "percent_of_the_trapped_carrier_on_the_guest": 35}, "+2": {"is_settled": false, "nearest_atoms_Å": {"O": [1.91, 1.93, 1.93, 2.01, 2.04, 2.12]}, "largest_move_of_a_host_atom_Å": 0.22, "the_cell's_moment_μB": 2, "moment_on_the_guest_μB": 0.45, "highest_filled_orbital": {"eV": 2.81, "percent_on_the_guest": 18}, "lowest_empty_orbital": {"eV": 3.07, "percent_on_the_guest": 3}}}}, "HSE06": {"moments_and_shares": "Hirshfeld's and Voronoi's, in our DFT code", "by_charge": {"+4": {"is_settled": false, "nearest_atoms_Å": {"O": [1.83, 1.88, 1.9, 1.93, 2.02, 2.15]}, "largest_move_of_a_host_atom_Å": 0.26, "the_cell's_moment_μB": 0, "highest_filled_orbital": {"eV": -0.18, "percent_on_the_guest": 0}, "lowest_empty_orbital": {"eV": 4.26, "percent_on_the_guest": 2}}, "+3": {"is_settled": false, "nearest_atoms_Å": {"O": [1.92, 1.93, 1.95, 1.99, 2.0, 2.21]}, "largest_move_of_a_host_atom_Å": 0.25, "the_cell's_moment_μB": 1, "moment_on_the_guest_μB": 0.51, "highest_filled_orbital": {"eV": 2.63, "percent_on_the_guest": 44}, "lowest_empty_orbital": {"eV": 4.26, "percent_on_the_guest": 2}}, "+2": {"is_settled": false, "nearest_atoms_Å": {"O": [1.91, 1.95, 1.96, 2.01, 2.08, 2.27]}, "largest_move_of_a_host_atom_Å": 0.24, "the_cell's_moment_μB": 0, "highest_filled_orbital": {"eV": 2.95, "percent_on_the_guest": 33}, "lowest_empty_orbital": {"eV": 4.26, "percent_on_the_guest": 1}}}}, "DD-RSH-CAM": {"moments_and_shares": "Hirshfeld's and Voronoi's, in our DFT code", "by_charge": {"+4": {"is_settled": false, "nearest_atoms_Å": {"O": [1.83, 1.88, 1.89, 1.93, 2.01, 2.14]}, "largest_move_of_a_host_atom_Å": 0.27, "the_cell's_moment_μB": 0, "highest_filled_orbital": {"eV": -0.18, "percent_on_the_guest": 0}, "lowest_empty_orbital": {"eV": 5.04, "percent_on_the_guest": 1}}, "+3": {"is_settled": false, "nearest_atoms_Å": {"O": [1.93, 1.96, 1.97, 2.02, 2.03, 2.19]}, "largest_move_of_a_host_atom_Å": 0.25, "the_cell's_moment_μB": 1, "moment_on_the_guest_μB": 0.75, "highest_filled_orbital": {"eV": 2.43, "percent_on_the_guest": 65}, "lowest_empty_orbital": {"eV": 5.04, "percent_on_the_guest": 1}}, "+2": {"is_settled": false, "nearest_atoms_Å": {"O": [1.94, 1.94, 1.97, 2.01, 2.07, 2.24]}, "largest_move_of_a_host_atom_Å": 0.24, "the_cell's_moment_μB": 0, "moment_on_the_guest_μB": -0.71, "highest_filled_orbital": {"eV": 3.15, "percent_on_the_guest": 5}, "lowest_empty_orbital": {"eV": 5.05, "percent_on_the_guest": 0}}}}}, "structure": {"host": {"relaxed_in": "r²SCAN", "relaxed_by": "our DFT code", "cell": {"a": 12.795, "b": 4.893, "c": 5.577, "beta": 104.55}, "sites": [["Nb", "8f", 0.1403, 0.2423, 0.2512], ["O", "4e", 0, 0.1056, 0.25], ["O", "8f", 0.1099, 0.4453, 0.9734], ["O", "8f", 0.2055, 0.07, 0.6279]], "starting_structure": "a measured one from the Crystallography Open Database"}, "defect_in_r²SCAN": {"supercell_vectors_Å": [[6.397, -7.339, 0.03], [-7.823, -2.446, 5.362], [-4.971, -7.339, -5.421]], "the_16_nearest_atoms_from_the_guest_by_charge_Å": {"+4": [["O", -1.6, -0.71, -0.55], ["O", 0.39, -0.75, 1.66], ["O", -0.54, 1.74, 0.61], ["O", 1.11, -1.37, -0.81], ["O", 0.07, 0.72, -1.93], ["O", 1.96, 0.93, -0.02], ["Nb", 1.24, -2.61, 0.68], ["Nb", 2.0, 0.14, -2.2], ["Nb", -1.81, 0.2, -2.39], ["Nb", 1.3, 2.74, 0.63], ["O", -0.61, -3.07, 0.58], ["Nb", 0.48, 0.24, 3.37], ["O", -2.41, -1.37, 2.08], ["Nb", -2.45, -2.42, 0.59], ["O", 1.48, 1.73, 2.67], ["O", -2.68, 1.69, -1.51]], "+3": [["O", -1.6, -0.86, -0.45], ["O", -0.52, 1.7, 0.7], ["O", 0.41, -0.8, 1.74], ["O", 1.15, -1.42, -0.73], ["O", 0.16, 0.71, -1.87], ["O", 2.03, 0.89, 0.08], ["Nb", -1.76, 0.16, -2.2], ["Nb", 2.05, 0.09, -2.1], ["Nb", 1.24, -2.61, 0.78], ["Nb", 1.34, 2.68, 0.74], ["O", -0.58, -3.15, 0.69], ["O", -2.67, 1.65, -1.4], ["Nb", 0.51, 0.15, 3.41], ["Nb", -2.36, 2.48, 0.68], ["Nb", -2.41, -2.46, 0.69], ["O", -2.39, -1.44, 2.2]], "+2, not settled": [["O", 0.67, 1.64, -0.7], ["O", 1.65, -0.87, 0.49], ["O", -0.36, -0.82, -1.71], ["O", -1.09, -1.49, 0.79], ["O", -0.09, 0.71, 1.91], ["O", -1.96, 0.81, -0.05], ["Nb", 1.81, 0.15, 2.24], ["Nb", -1.97, 0.03, 2.14], ["Nb", -1.18, 2.62, -0.66], ["Nb", -1.21, -2.64, -0.75], ["O", 0.63, -3.19, -0.67], ["Nb", -0.43, 0.12, -3.42], ["O", -1.41, 1.64, -2.71], ["Nb", 2.41, -2.45, -0.6], ["O", 2.76, 1.62, 1.43], ["O", 2.44, -1.46, -2.15]]}}}, "notes": {"on all the methods": ["Charges from +4 to +2 were calculated, in a supercell of 70 atoms whose images lie 9.7 Å apart. There, at one mean-value k-point, away from Γ, VASP relaxed 59 defect structures with PBEsol, and then, with r²SCAN, the best at each charge that the defect held. A relaxation stops, often at its first step in the second functional, once it is predicted to gain under 4 meV more in the first or 8 meV in the second (16 after its first step), and that gain is counted. One that runs out of steps may have up to 50 meV left. The size correction (after Kumagai and Oba) uses a static permittivity of 17 to 58 by axis. Of the structures in PBEsol, 36 began from random places, at charges of +4, +3 and +2, and two of these came to no usable end. Where PBEsol left other forms near the best there, the lowest few were relaxed in r²SCAN too. That stage found no clearly lower state that is counted.", "Only its likeliest places and some random ones were calculated, so a lower one may have been missed.", "A guest that takes a host atom's site, and leaves that atom between the others, can count as this defect too, but the search often misses such forms. The values aren't compared with those of the two as separate defects, which may cost less.", "Only the nearest neighbours are listed, so longer bonds may be left out.", "Every value leaves out spin–orbit coupling, which in r²SCAN hardly changes the host's gap.", "The host was relaxed with its symmetry kept. On a coarser k-mesh that both codes took, VASP's gap with the supercell's PAW files differs from our DFT code's in HSE06 by −0.085 eV (−2.1%), and in DD-RSH-CAM by −0.088 eV (−1.8%). The conduction-band bottom is set by our DFT code's gap, so depths below it from VASP's cells would change by as much against VASP's own.", "DD-RSH-CAM's share of exact exchange comes from the electronic permittivity in r²SCAN, and wasn't made self-consistent. Fitted to the screening in the random-phase approximation on r²SCAN's bands, its inverse range is 1.41 Å⁻¹.", "The search can still miss a lower structure. In 91 settled defects of a random sample, twelve further random starting structures at each charge that they held lowered the least energy at some Fermi level by over 0.1 eV in 11, in r²SCAN's first supercell. The median of those falls was 0.4 eV (17% of the gap), and the largest 1.9 eV. Counting unstable charges too, 27 of 424 states fell by over 0.1 eV. This record's values include no such further random structures.", "To scale any error here, 0.1 eV is 2.5% of this crystal's gap in HSE06. The tests and other runs of ours that the methods' notes cite mostly used earlier builds of the programs."], "on r²SCAN": ["Aligned by the mean electrostatic potential, HSE06's valence-band top lies 0.70 eV below r²SCAN's, and its conduction-band bottom 0.35 eV above r²SCAN's, whose gap is 3.01 eV with the supercell's settings. Unless it is said below, a deep level stays put while those edges move, so its depth changes by that edge's shift.", "With r²SCAN, VASP also relaxed the states that are stable or nearly so in a larger supercell, of 168 atoms whose images lie 12.8 Å apart, and corrected them likewise. That changed their energies by +0.15 eV at +4, +0.03 eV at +3, −0.02 eV at +3 with the electron trapped and +0.08 eV at +2. The results include those changes, while the structures are the first cell's. Any other charge takes the change of the nearest one that was repeated without a trapped carrier. Counting from the valence-band top, the first cell alone gave (+4/+3) at 3.33 eV; (+3/+2) unsettled at 3.53 eV; (+2/+1) not settled; (+1/0) not settled. A still larger cell might move (+4/+3) and the formation energy by up to as much again, either way.", "At the level (+4/+3) the electron is localised on and around one Nb (one with 6 O neighbours). Its energy is taken from the orbital that it fills, in the distorted cell with that orbital empty, since r²SCAN would spread it out, and moves with the conduction-band bottom from r²SCAN to HSE06. The level (+3/+2) isn't settled, since if the localised electron comes out too deep, it comes out too near the conduction band. The crossing (+4/+2) doesn't depend on that, and lies 3.39 eV above the valence-band top. The level (+2/+1) isn't given: a further electron may well be held like the one before it, but this method can't show how deeply. It isn't known whether the defect can turn negative.", "At a charge of +4, it has 6 O at 1.83 to 2.17 Å. At a charge of +2, with two unpaired electrons and 59% of the atoms' spin on two Nb and one Ti, it has 6 O at 1.91 to 2.12 Å. At a charge of +3 the defect has the localised electron. 39% of its orbital is on one Nb, with 35% on one Ti nearby. The Nb's 6 bonds to O, of 1.93 to 2.06 Å, change by between −0.04 and +0.10 Å.", "From its element at 0 K, whatever else that would form, it costs 3.62 eV less.", "At a charge of +3 the defect can capture a hole from the valence-band top, which frees 3.15 eV. The atoms then move, by 2.1 amu^½ Å in mass-weighted distance, and give 0.89 eV to phonons, so the emission peaks at 2.26 eV. That relaxation includes its change of −0.15 eV from the first supercell to the larger one in r²SCAN, since that cell changed the two charges' energies unequally. Of the first supercell's 1.04 eV, 0.48 eV is the correction for the cell's size, mostly for the ions' polarisation beyond it. The motion and its forces are only those within the cell. By the forces that set off that motion, the phonons' mean energy is 72 meV, and so the Huang–Rhys factor is 12. That makes the band 0.60 eV wide at half its height in the cold, and 0.63 eV at 300 K. The two states' parabolas cross 1.4 eV up, which is the classical barrier to capture without light. Any error in HSE06's gap passes into these energies. Stiff modes rule the phonons' mean energy, so the Huang–Rhys factor is a lower bound. This isn't the light of a transition within Ti's own d or f shells, which wasn't calculated. The hole is taken from its band's edge, though by this method it first traps itself in this crystal, by 0.42 eV, which would lower the zero-phonon line by as much. In our tests of an earlier version of this method in GaN, emission peaks were 0.15 to 0.9 eV too low, or 4 to 26% of its gap.", "Where Ti has a partly filled d or f shell, its levels are less sure, since r²SCAN misplaces such a shell. The spin isn't settled, since in the first supercell, with no unpaired electrons the charge of +2 lies only about 0.06 eV higher than with two.", "Whether a charge more negative than +1 is stable isn't known, since that turns on an energy that this method can't give.", "These numbers aren't settled, and are only for information. With the Fermi level at the valence-band top, the formation energy came out at −5.73 eV at a charge of +2, −1.74 eV or less at +1 and 2.31 eV or less at 0. A bound isn't a run's energy, but that of the next charge with a weakly bound carrier added. Counted from the valence-band top, the runs put the level (+3/+2) at 3.64 eV.", "O₂ is taken as no richer than at 1000 K and 1 bar, and all else is at 0 K. With the Fermi level less than 3.13 eV above the valence-band top its energy is below zero, so it would form until it had pushed the Fermi level back.", "The energy at a charge of +2 and the levels beside it aren't settled, since they turn on whether one of its orbitals shifts with a band edge from r²SCAN to HSE06. In such a compound of Nb, HSE06's gap may be too wide as well as too narrow, and the levels' depths err with it. The edges' error also passes into the formation energies of charged states, and of those with a shallow or localised carrier.", "The chemical potentials rest on energies at 0 K in r²SCAN, by our DFT code, of the elements, the host and any competing phases, each relaxed within its symmetry and searched for lower magnetic states in small cells. Those phases were picked from lists of known and predicted crystals by earlier calculations and learned potentials' estimates, so one may have been missed. Unmeasured cells that seem to be only the host with a little of the guest weren't counted.", "The potentials depend on a compound of which our lists have no measured structure. If it isn't really so stable, the defect would usually cost less."], "on HSE06": ["Our DFT code then relaxed the perfect cell and six of the defect's structures in HSE06, on the same lattice. The perfect cell's atoms moved by up to 0.11 Å, which gained 1.05 eV, and the defect's structures were given the same moves beforehand. The valence-band top and the gap of 4.08 eV are HSE06's by our DFT code for the crystal's own cell, whose atoms were relaxed likewise, but on a k-mesh and with its symmetry kept. That widened the gap by 0.02 eV.", "At each structure's end our DFT code searched for a lower electronic state, with the net spin free. The atoms were held in that search, so it can miss a state that is lower only once they have moved. For the states that count it found none more than 0.03 eV lower.", "At a charge of +2 the defect was also relaxed from the structure and spin that it has in DD-RSH-CAM, which gave no clearly lower state that it holds tightly.", "With r²SCAN, VASP also relaxed the states that are stable or nearly so in a larger supercell, of 168 atoms whose images lie 12.8 Å apart, and corrected them likewise. That changed their energies by +0.15 eV at +4, −0.02 eV at +3 and +0.08 eV at +2. HSE06 wasn't run in that cell, and its energies at those charges are given the same changes. A still larger cell might move a level by up to as much again, either way. Any other charge takes the change of the nearest one that was repeated without a trapped carrier. Where its own electron is spread and not trapped, that state takes the change of the one without it.", "It isn't known whether the defect can turn negative.", "Counting from the valence-band top, the study from r²SCAN's energies, in HSE06's gap of 4.06 eV on r²SCAN's structure, has (+4/+3) at 3.15 eV; (+3/+2) unsettled at 3.64 eV; (+2/+1) not settled; (+1/0) not settled. That study's energy at a charge of +3 isn't plain r²SCAN's, whose self-interaction tends to spread a carrier. The trapped electron's energy is taken from its orbital, as calculated in the same structure without that carrier. Not all of that study's levels are settled.", "At a charge of +4, it has 6 O at 1.83 to 2.15 Å. At a charge of +3, with one unpaired electron and 78% of the atoms' spin on one Ti and one Nb, it has 6 O at 1.92 to 2.21 Å. At a charge of +2, it has 6 O at 1.91 to 2.27 Å.", "The defect's own relaxation in HSE06 gained 0.23 eV at +4, 0.16 eV at +3 and 0.20 eV at +2. With self-interaction taken out, the study in r²SCAN traps an electron 0.91 eV from the conduction-band bottom, at a charge of +3. Methods can differ by half an eV or more on such a carrier, even on one structure.", "That relaxation includes its change of −0.15 eV from the first supercell to the larger one in r²SCAN, since that cell changed the two charges' energies unequally. Of the first supercell's 1.22 eV, 0.51 eV is the correction for the cell's size, mostly for the ions' polarisation beyond it. The motion and its forces are only those within the cell. By the forces that set off that motion, the phonons' mean energy is 72 meV, and so the Huang–Rhys factor is 15. That makes the band 0.65 eV wide at half its height in the cold, and 0.69 eV at 300 K. The two states' parabolas cross 1.2 eV up, which is the classical barrier to capture without light. Any error in HSE06's gap passes into these energies. Stiff modes rule the phonons' mean energy, so the Huang–Rhys factor is a lower bound. This isn't the light of a transition within Ti's own d or f shells, which wasn't calculated. This hybrid's light, as it's calculated here, wasn't checked against measurement.", "Where Ti has a partly filled d or f shell, its levels are less sure, since its starting structures and spins come from semilocal functionals, and a hybrid too can misplace such a shell.", "In such a compound of Nb, HSE06's gap may be too wide as well as too narrow, and the levels' depths err with it."], "on DD-RSH-CAM": ["Our DFT code then relaxed the perfect cell and six of the defect's structures in DD-RSH-CAM, on the same lattice. The perfect cell's atoms moved by up to 0.15 Å, which gained 1.88 eV, and the defect's structures were given the same moves beforehand. The valence-band top and the gap of 4.82 eV are DD-RSH-CAM's by our DFT code for the crystal's own cell, whose atoms were relaxed likewise, but on a k-mesh and with its symmetry kept. That hardly changed the gap. DD-RSH-CAM's share of exact exchange falls from 100% at short range to 18% at long range, which is the inverse of the crystal's electronic permittivity, and is half way between at 0.3 Å. Where a band edge is made of d levels whose shell isn't full, DD-RSH-CAM's gap can be far too wide: by 1 to 3 eV in the monoxides from MnO to NiO (Liu et al., 2020, J. Phys.: Condens. Matter 32, 015502). In our tests it is 0.7 eV too wide in TiO₂, whose shell is empty, and in LiCoO₂, whose cobalt has no moment, it is 6.5 eV where HSE06 gives 4.2.", "At each structure's end our DFT code searched for a lower electronic state, with the net spin free. The atoms were held in that search, so it can miss a state that is lower only once they have moved. At a charge of +2 the state that counts is that search's, with opposed moments and no net spin, and lies 0.21 eV below the state with no net spin from which the search began, which is part of its gain on relaxing.", "At a charge of +2 the defect was also relaxed from the structure and spin that it has in HSE06, which gave no clearly lower state that it holds tightly.", "With r²SCAN, VASP also relaxed the states that are stable or nearly so in a larger supercell, of 168 atoms whose images lie 12.8 Å apart, and corrected them likewise. That changed their energies by +0.15 eV at +4, −0.02 eV at +3 and +0.08 eV at +2. DD-RSH-CAM wasn't run in that cell, and its energies at those charges are given the same changes. A still larger cell might move a level by up to as much again, either way. Any other charge takes the change of the nearest one that was repeated without a trapped carrier. Where its own electron is spread and not trapped, that state takes the change of the one without it.", "It isn't known whether the defect can turn negative.", "Counting from the valence-band top, the study from r²SCAN's energies, in HSE06's gap of 4.1 eV, has (+4/+3) at 3.15 eV; (+3/+2) unsettled at 3.64 eV; (+2/+1) not settled; (+1/0) not settled. That puts (+4/+3) 0.91 eV below HSE06's conduction-band bottom. That study's energy at a charge of +3 isn't plain r²SCAN's, whose self-interaction tends to spread a carrier. The trapped electron's energy is taken from its orbital, as calculated in the same structure without that carrier. Not all of that study's levels are settled.", "At a charge of +4, it has 6 O at 1.83 to 2.14 Å. At a charge of +3, with one unpaired electron and 75% of the atoms' spin on one Ti, it has 6 O at 1.93 to 2.19 Å. At a charge of +2, it has 6 O at 1.94 to 2.24 Å.", "The defect's own relaxation in DD-RSH-CAM gained 0.47 eV at +4, 0.33 eV at +3 and 0.56 eV at +2. With self-interaction taken out, the study in r²SCAN traps an electron 0.91 eV from the conduction-band bottom, at a charge of +3. Methods can differ by half an eV or more on such a carrier, even on one structure.", "That relaxation includes its change of −0.15 eV from the first supercell to the larger one in r²SCAN, since that cell changed the two charges' energies unequally. Of the first supercell's 1.34 eV, 0.51 eV is the correction for the cell's size, mostly for the ions' polarisation beyond it. The motion and its forces are only those within the cell. By the forces that set off that motion, the phonons' mean energy is 76 meV, and so the Huang–Rhys factor is 16. That makes the band 0.71 eV wide at half its height in the cold, and 0.75 eV at 300 K. The two states' parabolas cross 1.4 eV up, which is the classical barrier to capture without light. Any error in DD-RSH-CAM's gap passes into these energies. Stiff modes rule the phonons' mean energy, so the Huang–Rhys factor is a lower bound. This isn't the light of a transition within Ti's own d or f shells, which wasn't calculated. This hybrid's light, as it's calculated here, wasn't checked against measurement.", "Where Ti has a partly filled d or f shell, its levels are less sure, since its starting structures and spins come from semilocal functionals, and a hybrid too can misplace such a shell."]}, "run_times": ["HSE06 single point, with a search for lower states, in our DFT code, 2 runs (70 to 71 atoms): 276 to 869 s each on 8 vCPUs (AMD EPYC, Intel Xeon).", "HSE06 relaxation, with a search for lower states, in our DFT code, 8 runs (70 to 71 atoms): 216 to 2,764 s each on 8 vCPUs (AMD EPYC, Intel Xeon).", "HSE06 band edges of the host in our DFT code (14 atoms): 23 s on 16 vCPUs (AMD EPYC).", "HSE06 relaxation of the host's own cell in our DFT code (14 atoms): 71 s on 8 vCPUs (AMD EPYC).", "HSE06 band edges of the host in our DFT code (14 atoms): 105 s on 8 vCPUs (Intel Xeon).", "DD-RSH-CAM single point, with a search for lower states, in our DFT code, 2 runs (70 to 71 atoms): 325 to 458 s each on 8 vCPUs (AMD EPYC, Intel Xeon).", "DD-RSH-CAM relaxation, with a search for lower states, in our DFT code, 8 runs (70 to 71 atoms): 336 to 3,273 s each on 8 vCPUs (AMD EPYC, Intel Xeon).", "DD-RSH-CAM band edges of the host in our DFT code (14 atoms): 26 s on 16 vCPUs (AMD EPYC).", "DD-RSH-CAM relaxation of the host's own cell in our DFT code (14 atoms): 243 s on 8 vCPUs (Intel Xeon).", "DD-RSH-CAM band edges of the host in our DFT code (14 atoms): 176 s on 8 vCPUs (Intel Xeon).", "HSE06 single point of a reference in our DFT code (2 atoms): 37 s on 8 vCPUs (AMD EPYC).", "r²SCAN single point, with a search for lower states, in our DFT code, 4 runs (70 to 71 atoms): 52 to 131 s each on 8 vCPUs (AMD EPYC, Intel Xeon).", "r²SCAN single point of a reference in our DFT code (2 atoms): 6 s on 8 vCPUs (AMD EPYC)."]}